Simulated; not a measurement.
{"formula": "Ra2BrCl3", "space_group": "P-4m2", "property": "band gap", "method": {"name": "HSE06, without phonons or spin–orbit coupling, but for the values that name the coupling", "program": "dft"}, "notes": ["The change that spin–orbit coupling makes to the gap is from HSE06 made self-consistent with it.", "The remaining notes are on the crystal's structure and ground state.", "Nearly all the compounds of Ra from which the hull is built are copies of like elements' compounds, so a missing competing phase is likelier than usual."], "values": {"band_gap_eV": 6.02, "gap_type": "indirect", "valence_top_at": "M", "conduction_bottom_at": "Γ", "least_direct_gap_eV": 6.1, "least_direct_gap_at": "Γ", "band_gap_with_spin_orbit_eV": 5.87, "least_direct_gap_with_spin_orbit_eV": 5.95}, "structure": {"cell": {"a": 5.355, "c": 7.575}, "sites": [["Ra", "2g", 0, 0.5, 0.2572], ["Br", "1a", 0, 0, 0], ["Cl", "1b", 0.5, 0.5, 0], ["Cl", "1c", 0.5, 0.5, 0.5], ["Cl", "1d", 0, 0, 0.5]], "relaxed_in": "r²SCAN+rVV10", "starting_structure": "a guess, made by putting other elements into another crystal's structure, with its cell estimated from like compounds, by learned potentials and a fit to DFT's volumes"}, "ground_state": {"method": "r²SCAN+rVV10", "program": "dft", "energy_above_hull_meV_per_atom": 45, "band_gap_eV": 5.26, "band_gap_with_spin_orbit_eV": 5.14, "magnetic_order": "none"}, "notes_on_the_results": {"on_the_method": {"known_error": "In our tests on 19 halides to which it gave over 6 eV, HSE06 was 2 eV narrower than the measured gap on average."}}, "run_times": {"this_property": ["HSE06 single point with band energies, 2 runs (6 atoms): 12 s (32 k-points, bands at 1 k-point) and 12 s (3×3×3 k-mesh, bands at 2 k-points) on 16 vCPUs (Intel Xeon).", "HSE06+SOC single point with band energies (6 atoms, 3×3×3 k-mesh, bands at 2 k-points): 8.8 min on 32 vCPUs (Intel Xeon).", "Together these used 4.8 vCPU-hours."]}}